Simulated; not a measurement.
{"formula": "La2FeSnO6", "space_group": "R-3", "property": "band gap and magnetic moments under pressure", "method": {"name": "r²SCAN+U (U = 2.5 eV on Fe), from cells of slightly less and more volume with the shape and atoms relaxed, at 0 K", "program": "dft", "known_error": "In our tests of r²SCAN on nine mostly stiff crystals without moments, the gap's dE/d ln V was on average 1.0 eV from the measured one and its dE/dP 7 meV per GPa, though a soft crystal's error per GPa can be many times that, and those tests say nothing of a magnet's slopes."}, "notes": ["The slopes leave out spin–orbit coupling, which can change them.", "The remaining notes are on the crystal's structure and ground state.", "In our tests on oxides, the gap in r²SCAN with a U missed measured ones by 0.5 eV on average, and was about as often too wide as too narrow.", "r²SCAN+U can choose the wrong magnetic order, or give one to a crystal that really has none."], "caution": "Some of these results are doubtful; see the notes after them.", "structure": {"cell": {"a": 5.811, "c": 13.518}, "sites": [["La", "6c", 0, 0, 0.2489], ["Fe", "3a", 0, 0, 0], ["Sn", "3b", 0, 0, 0.5], ["O", "18f", 0.0113, 0.4146, 0.2514]], "relaxed_in": "r²SCAN+U (U = 2.5 eV on Fe)", "starting_structure": "a calculated one from the Alexandria database"}, "values": {"gap_slope_with_pressure_meV_per_GPa": null, "gap_slope_with_log_volume_eV": null, "least_direct_gap_slope_with_log_volume_eV": null, "log_moment_slope_with_log_volume": null, "hydrostatic_bulk_modulus_GPa": null}, "ground_state": {"method": "r²SCAN+U", "program": "dft", "energy_above_hull_meV_per_atom": 49, "band_gap_eV": 2.53, "band_gap_with_spin_orbit_eV": 2.53, "magnetic_order": "antiferromagnetic"}, "notes_on_the_results": {"notes": ["Under pressure the cell has a strain that costs next to nothing, so no slope is given.", "Its elastic constants didn't settle whether the structure is mechanically stable, and these results are for it with its symmetry kept.", "The remaining notes are on the crystal's structure and ground state.", "The lowest calculated mixture of competing phases rests on the fitted energy of Fe, with which that metal's compounds are usually off by 0.1 eV for each of its atoms, and seldom by over 0.3. Alloys and other metal-rich compounds of Fe are left out in r²SCAN+U, and one of them might lower the mixture."]}, "run_times": {"this_property": ["r²SCAN+U relaxation in a fixed cell, 7 runs (20 atoms, 150 k-points, spin-polarised): from 2.1 min (7 steps) to 4.2 min (13 steps) on 16 vCPUs (AMD EPYC), summing to 21 min."]}}